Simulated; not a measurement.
{"material": "amorphous SiO₂/largely crystalline HfO₂ with an oxide layer of 50% Ce and 50% Cs, at 3.6×10¹⁴ cations/cm²", "family": "thinner and thicker dipole layers between amorphous silica and largely crystalline hafnia", "design": {"dopant": "Ce", "codopant": "Cs", "share": 50, "cations": 4}, "added_cations_1e14_per_cm2": {"Ce": 1.81, "Cs": 1.81}, "method": "Learned potentials made this structure. NEP89 quenched the two films, and PET-MAD relaxed them, and then, with every mass set to 25 u, melted the middle of the stack at 5000 K, held it at 3200 K for 4.5 ps, cooled it to 1400 K in 9 ps and then to 100 K, and relaxed it. r²SCAN at 500 eV (PAW, Γ point, dipole correction) then relaxed it for up to 12 steps, towards 0.12 eV/Å. Atoms tagged 0 stayed where the potentials put them, and those tagged 2 moved as one body. The undoped stacks' and crystalline oxides' values were calculated beforehand in the DFT code, with the same PAW files. A threshold shift is the vacuum step of a blank, which is the same stack with a layer of HfO₂, less this stack's. The blank's layer has as many cations as this one. What HSE06 adds to the blank is taken from a blank with eight. No cell was tested for whether bonds still join the silica to the hafnia.", "check_against_measurements": "At this dose the method failed its check. With La, Al and Y, mean shifts from the blank were 0.165 V off, where predicting no shift gives 0.166, though the three came out in the measured order. From the stack with no layer, which wasn't the check's zero, they were 0.05 V off. The measured values were interpolated or scaled from other doses, and the other elements and quantities are unchecked at this one. No measured shift was compared for Ce. No measured shift was compared for Cs.", "limits": "There is no silicon channel, gate metal or fixed charge, and the layer was put at the interface by hand. The potentials have no explicit long-range electrostatics. PET-MAD's energies favour large dipoles more than r²SCAN's do, so it probably exaggerates differences between layers. The slab's free faces can set its gap. The melt's height is fixed by an assumed volume for each oxide, which the added thickness mostly repeats.", "note": "This is one small glass. Its step scatters from glass to glass by 0.6 to 1.2 V, depending on the layer, so only the mean of many is a prediction. A state's shares are as the DFT code divides it among the atoms, and another division would give other shares.", "zero_of_the_shifts": "The blank only adds HfO₂ to HfO₂, which should shift nothing, yet its vacuum step lies 0.21 ± 0.05 V from that of the stack with no layer, for an unknown cause. So the zero of these shifts is unsure by about that much, and those from the blank were mostly more negative than the measured ones.", "threshold_shift_of_all_cells_V": {"mean": -0.886, "standard_error": 0.075, "cells": 119, "mean_from_the_stack_with_no_layer": -0.658}, "r2SCAN": {"vacuum_step_hafnia_less_silica_eV": -0.9, "slab_gap_eV": 1.487, "highest_filled_state_shares": {"O": 0.94, "Si": 0.0, "Hf": 0.06, "Ce": 0.0, "Cs": 0.0}, "lowest_empty_state_shares": {"O": 0.04, "Si": 0.0, "Hf": 0.0, "Ce": 0.95, "Cs": 0.0}, "threshold_shift_V": -0.892, "largest_force_left_eV_per_angstrom": 0.119, "dopants": {"Ce": {"effective_coordination_number": 4.19, "oxygen_bond_angstrom": 2.156, "share_of_its_oxygens_on_Si": 0.5, "share_of_its_oxygens_on_Hf": 0.5}, "Cs": {"effective_coordination_number": 9.4, "oxygen_bond_angstrom": 3.329, "share_of_its_oxygens_on_Si": 0.56, "share_of_its_oxygens_on_Hf": 0.56}}, "Si_O_Si_bridges": 44, "oxygens_on_one_Si": 8, "O_O_bonds": 0}, "structure_from_the_learned_potentials": {"cell_angstrom": [10.5, 10.5, 28.0], "elements": "O Si O O O O O O O O O O O Si Si Si O O Si Si O O O O Si Si O Si Si O Si O Si O O O O Si O Si Si O O O Si O O O O O Si O O O O O O O Si O Si O Si O O Si Si Si Si O O O O Hf O O O Hf O O O Hf O O Hf O O Hf Hf O O Hf O O O O Hf O O O O Hf Hf O Hf O Hf Hf O Hf O O O Hf O O Hf O O Hf O O O Hf Hf O Hf O O O O Hf Hf O O Hf O O O O O Hf O O Ce Cs Ce O O Cs O O O", "tags": "100110001110111100110010000011100110110001111101011010011110000111001100121121222111221122211111122121222221211212221121221121112212211221112221111111111", "positions_angstrom": [[7.689, 8.3, 11.808], [8.002, 7.991, 5.932], [7.133, 3.147, 7.303], [8.178, 6.363, 9.27], [1.366, 6.305, 10.47], [8.863, 3.274, 5.395], [6.727, 7.056, 5.545], [1.797, 2.548, 8.382], [10.178, 7.527, 12.1], [3.225, 3.422, 12.748], [3.699, 5.146, 10.693], [3.029, 1.208, 6.468], [9.657, 10.13, 11.966], [6.17, 8.017, 11.246], [9.788, 3.556, 11.55], [3.061, 3.242, 14.354], [7.755, 9.486, 5.27], [6.931, 1.698, 5.046], [4.304, 4.408, 12.028], [3.079, 10.225, 12.22], [6.109, 5.636, 7.678], [7.339, 0.576, 7.406], [10.396, 3.53, 10.051], [2.779, 5.827, 8.284], [5.842, 5.8, 6.091], [6.678, 1.872, 8.173], [9.803, 2.257, 7.851], [6.895, 0.259, 5.848], [4.221, 9.226, 9.585], [1.912, 6.261, 13.024], [0.721, 6.271, 11.963], [10.271, 7.116, 8.063], [10.006, 3.238, 6.532], [1.699, 0.568, 12.197], [5.542, 3.349, 11.686], [5.298, 10.439, 5.85], [6.682, 4.286, 9.606], [6.83, 3.198, 10.731], [10.113, 4.796, 6.978], [2.876, 5.554, 6.684], [8.895, 7.682, 8.721], [6.998, 1.868, 9.786], [8.15, 3.471, 11.638], [5.782, 9.087, 10.071], [9.231, 8.655, 11.446], [10.214, 2.179, 12.304], [8.03, 8.326, 7.516], [5.991, 6.604, 10.427], [1.516, 6.285, 6.099], [4.072, 0.304, 13.382], [0.244, 0.793, 11.619], [4.183, 9.732, 8.015], [5.274, 8.072, 12.565], [0.881, 2.665, 5.883], [4.234, 6.1, 5.96], [9.299, 8.74, 9.839], [2.631, 8.733, 12.648], [3.588, 10.265, 10.662], [2.86, 6.267, 9.827], [3.01, 3.944, 6.49], [10.464, 6.344, 6.639], [6.355, 4.455, 5.276], [4.367, 0.51, 7.053], [10.272, 4.938, 12.212], [0.302, 0.976, 9.997], [6.674, 5.802, 9.189], [2.219, 2.569, 6.802], [7.271, 3.165, 5.69], [0.351, 2.306, 9.083], [3.499, 7.773, 9.776], [9.401, 7.14, 5.633], [5.075, 1.674, 7.956], [7.402, 7.192, 19.293], [9.158, 9.923, 22.526], [3.847, 6.794, 19.24], [8.033, 8.784, 15.551], [5.657, 8.46, 21.133], [9.143, 6.017, 18.821], [2.158, 0.682, 20.946], [2.158, 3.208, 21.134], [7.408, 0.716, 22.902], [8.464, 2.965, 17.702], [2.51, 4.55, 15.078], [4.762, 5.474, 13.146], [7.407, 7.341, 21.422], [3.906, 5.967, 22.894], [4.426, 2.726, 15.162], [0.381, 1.373, 15.654], [2.158, 9.925, 22.527], [3.909, 8.775, 22.954], [9.156, 0.677, 20.943], [5.412, 0.415, 18.866], [6.905, 9.803, 18.387], [10.434, 10.183, 14.774], [3.466, 9.055, 15.586], [4.636, 4.438, 17.992], [3.61, 0.552, 15.35], [3.908, 0.717, 22.898], [2.158, 8.458, 21.135], [5.82, 6.976, 17.118], [5.658, 5.934, 20.941], [2.058, 1.841, 18.654], [3.908, 2.092, 21.427], [9.158, 3.203, 21.138], [5.658, 4.676, 22.523], [7.405, 3.527, 22.953], [3.906, 7.343, 21.424], [10.009, 8.414, 15.707], [7.407, 8.775, 22.949], [5.768, 5.868, 18.785], [3.796, 9.753, 18.806], [0.409, 3.524, 22.953], [6.734, 2.114, 18.549], [5.659, 9.926, 22.526], [9.159, 8.454, 21.135], [0.405, 5.965, 22.903], [7.292, 8.259, 17.322], [0.566, 6.571, 19.297], [9.161, 5.926, 20.942], [2.287, 5.447, 18.864], [2.152, 5.931, 20.944], [3.908, 3.526, 22.952], [0.762, 8.93, 17.16], [0.761, 4.952, 15.984], [0.407, 7.338, 21.428], [2.084, 6.307, 17.116], [5.436, 2.929, 17.005], [7.191, 3.324, 16.228], [0.408, 8.774, 22.954], [7.407, 5.968, 22.894], [4.987, 0.906, 16.828], [2.157, 4.675, 22.526], [7.406, 2.09, 21.428], [9.84, 4.573, 17.57], [2.04, 0.866, 16.878], [0.408, 2.089, 21.427], [5.658, 3.209, 21.132], [1.963, 3.694, 17.942], [7.511, 4.692, 18.72], [9.104, 7.383, 17.381], [5.66, 0.683, 20.945], [9.158, 4.674, 22.526], [0.406, 0.714, 22.898], [10.473, 6.555, 15.124], [2.679, 8.468, 17.628], [7.372, 0.721, 13.928], [3.624, 7.281, 13.757], [0.314, 2.07, 19.381], [9.407, 1.426, 16.958], [7.648, 5.568, 14.126], [2.174, 1.876, 14.583], [3.975, 1.999, 19.296], [10.456, 3.303, 15.234]]}, "structure_after_r2SCAN": {"cell_angstrom": [10.5, 10.5, 28.0], "elements": "O Si O O O O O O O O O O O Si Si Si O O Si Si O O O O Si Si O Si Si O Si O Si O O O O Si O Si Si O O O Si O O O O O Si O O O O O O O Si O Si O Si O O Si Si Si Si O O O O Hf O O O Hf O O O Hf O O Hf O O Hf Hf O O Hf O O O O Hf O O O O Hf Hf O Hf O Hf Hf O Hf O O O Hf O O Hf O O Hf O O O Hf Hf O Hf O O O O Hf Hf O O Hf O O O O O Hf O O Ce Cs Ce O O Cs O O O", "tags": "100110001110111100110010000011100110110001111101011010011110000111001100121121222111221122211111122121222221211212221121221121112212211221112221111111111", "positions_angstrom": [[7.637, 8.299, 11.787], [8.002, 7.991, 5.932], [7.133, 3.147, 7.303], [8.168, 6.364, 9.274], [1.334, 6.352, 10.484], [8.863, 3.274, 5.395], [6.727, 7.056, 5.545], [1.797, 2.548, 8.382], [10.143, 7.615, 12.088], [3.04, 3.358, 12.652], [3.639, 5.152, 10.691], [3.029, 1.208, 6.468], [9.461, 10.217, 11.893], [6.115, 8.022, 11.256], [9.724, 3.593, 11.512], [2.732, 3.136, 14.24], [7.755, 9.486, 5.27], [6.931, 1.698, 5.046], [4.171, 4.349, 12.018], [2.941, 10.15, 12.124], [6.109, 5.636, 7.678], [7.339, 0.576, 7.406], [10.363, 3.557, 10.025], [2.779, 5.827, 8.284], [5.842, 5.8, 6.091], [6.678, 1.872, 8.173], [9.803, 2.257, 7.851], [6.895, 0.259, 5.848], [4.172, 9.243, 9.58], [1.769, 6.262, 13.082], [0.638, 6.322, 11.957], [10.271, 7.116, 8.063], [10.006, 3.238, 6.532], [1.522, 0.405, 12.174], [5.444, 3.321, 11.674], [5.298, 10.439, 5.85], [6.604, 4.307, 9.622], [6.752, 3.204, 10.73], [10.113, 4.796, 6.978], [2.876, 5.554, 6.684], [8.895, 7.682, 8.721], [6.969, 1.883, 9.786], [8.086, 3.484, 11.612], [5.708, 9.142, 10.139], [9.158, 8.7, 11.425], [10.186, 2.22, 12.255], [8.03, 8.326, 7.516], [5.952, 6.642, 10.391], [1.516, 6.285, 6.099], [3.865, 0.21, 13.342], [0.122, 0.807, 11.575], [4.183, 9.732, 8.015], [5.256, 8.02, 12.598], [0.881, 2.665, 5.883], [4.234, 6.1, 5.96], [9.278, 8.757, 9.821], [2.607, 8.6, 12.405], [3.482, 10.316, 10.587], [2.82, 6.286, 9.826], [3.01, 3.944, 6.49], [10.464, 6.344, 6.639], [6.355, 4.455, 5.276], [4.367, 0.51, 7.053], [10.162, 5.001, 12.148], [0.265, 0.991, 9.966], [6.657, 5.817, 9.189], [2.219, 2.569, 6.802], [7.271, 3.165, 5.69], [0.345, 2.329, 9.077], [3.475, 7.782, 9.753], [9.401, 7.14, 5.633], [5.075, 1.674, 7.956], [6.956, 7.043, 19.155], [8.707, 9.718, 22.396], [3.399, 6.633, 19.118], [7.607, 8.671, 15.453], [5.207, 8.254, 21.003], [8.706, 5.878, 18.686], [1.707, 0.477, 20.816], [1.708, 3.002, 21.004], [6.957, 0.511, 22.772], [8.101, 2.801, 17.625], [2.104, 4.402, 14.959], [4.588, 5.394, 13.167], [6.956, 7.135, 21.292], [3.455, 5.762, 22.764], [4.063, 2.625, 15.09], [-0.005, 1.263, 15.49], [1.707, 9.719, 22.397], [3.458, 8.57, 22.824], [8.705, 0.471, 20.813], [5.002, 0.264, 18.747], [6.515, 9.672, 18.3], [10.04, 10.054, 14.654], [3.098, 8.956, 15.472], [4.23, 4.303, 17.837], [3.243, 0.465, 15.272], [3.457, 0.511, 22.767], [1.707, 8.252, 21.005], [5.352, 6.895, 16.991], [5.208, 5.728, 20.811], [1.616, 1.702, 18.53], [3.457, 1.887, 21.297], [8.707, 2.997, 21.008], [5.207, 4.471, 22.393], [6.954, 3.321, 22.822], [3.455, 7.138, 21.294], [9.588, 8.293, 15.61], [6.956, 8.569, 22.819], [5.328, 5.737, 18.647], [3.402, 9.585, 18.668], [-0.042, 3.318, 22.822], [6.351, 1.962, 18.468], [5.208, 9.72, 22.396], [8.708, 8.248, 21.004], [-0.046, 5.76, 22.772], [6.868, 8.136, 17.223], [0.126, 6.422, 19.166], [8.71, 5.721, 20.812], [1.843, 5.298, 18.748], [1.701, 5.726, 20.814], [3.458, 3.321, 22.822], [0.368, 8.808, 17.038], [0.363, 4.828, 15.844], [-0.044, 7.132, 21.298], [1.658, 6.164, 17.0], [5.088, 2.792, 16.917], [6.844, 3.149, 16.135], [-0.042, 8.568, 22.824], [6.956, 5.762, 22.764], [4.617, 0.775, 16.722], [1.706, 4.47, 22.396], [6.956, 1.884, 21.298], [9.425, 4.444, 17.435], [1.637, 0.764, 16.735], [-0.043, 1.883, 21.296], [5.207, 3.004, 21.002], [1.531, 3.551, 17.823], [7.071, 4.563, 18.553], [8.687, 7.269, 17.268], [5.21, 0.478, 20.815], [8.707, 4.469, 22.396], [-0.045, 0.509, 22.768], [10.069, 6.449, 15.003], [2.28, 8.303, 17.497], [7.003, 0.558, 13.803], [3.523, 7.275, 13.724], [-0.142, 1.91, 19.238], [9.038, 1.298, 16.799], [7.394, 5.373, 14.08], [1.834, 1.771, 14.428], [3.543, 1.831, 19.16], [10.057, 3.196, 15.072]]}, "run_times": ["melt and quench of 2 cells with the learned potential PET-MAD, 64 runs (153 atoms): 3,071 to 5,132 s each on 4 vCPUs (AMD EPYC, Intel Xeon).", "r²SCAN relaxation, 125 runs (153 atoms): 310 to 4,930 s each on 16 vCPUs (AMD EPYC, Intel Xeon).", "HSE06 single point, 4 runs (153 atoms): 398 to 984 s each on 16 vCPUs (AMD EPYC, Intel Xeon).", "r²SCAN relaxation, with no result as it passed its time limit: 21,604 s on 16 vCPUs (AMD EPYC)."]}